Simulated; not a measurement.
{"formula": "CrP2S7", "space_group": "C2", "property": "magnetic ground state among collinear orders", "method": {"name": "r²SCAN+rVV10", "program": "dft", "known_error": "On metals of V to Ni other than oxides and halides in our tests, it told rightly whether a magnet has a net moment or is an antiferromagnet in 82 of 96, made strong magnets' net moments 14% too large on average, and gave moments to 13 of 22 that have no magnetic order. Its competing phases and elements may have used one too. Put on one zero, their energies agreed within 0.13 meV per atom in nine of ten, but about one magnetic run in fifty ended in another state."}, "notes": ["The moments are spins alone, and a site's is that within a sphere whose radius is about 0.4 of its atom's shortest bond.", "A label such as S2 counts that element's sites, in the structure's order.", "The polarisation is averaged over about 0.1 eV.", "Without a U, r²SCAN+rVV10 can turn an insulating sulfide or selenide with moments into a metal, as r²SCAN did GaV₄S₈ in our tests, though most such metals had no gap in HSE06 either.", "r²SCAN+rVV10 can give a metal moments that are too large, or that the real one lacks, and can choose the wrong order."], "caution": "Some of these results are doubtful; see the notes after them.", "structure": {"cell": {"a": 8.523, "b": 9.275, "c": 6.214, "beta": 97.82}, "sites": [["Cr", "2a", 0, 0, 0], ["P", "4c", 0.1953, 0.6408, 0.0801], ["S", "2a", 0, 0.5004, 0], ["S", "4c", 0.1419, 0.8216, 0.2335], ["S", "4c", 0.1575, 0.0146, 0.7165], ["S", "4c", 0.1867, 0.1679, 0.1796]], "relaxed_in": "r²SCAN+rVV10", "starting_structure": "a calculated one from the Materials Project"}, "values": {"magnetic_order": "ferromagnetic", "kind_of_order_is_decided_in_this_method": true, "net_moment_μB_per_formula_unit": 2.0, "magnetisation_T": 0.096, "site_moments_μB": {"Cr": 2.41, "S2": -0.06, "S3": -0.06, "S4": -0.09}, "spin_polarisation_at_fermi_level_percent": 100, "whole_band_gap_of_the_insulating_spin_eV": 2.08, "list_of_orders": [{"order": "parallel spins", "energy_meV_per_magnetic_atom": 0}, {"order": "spins opposed in all of the Cr–Cr pairs at 6.21 Å and none at 6.30 Å", "energy_meV_per_magnetic_atom": 4.5}, {"order": "spins opposed in none of the Cr–Cr pairs at 6.21 Å and 1/4 at 6.30 Å", "energy_meV_per_magnetic_atom": 25}, {"order": "spins opposed in none of the Cr–Cr pairs at 6.21 Å and half at 6.30 Å", "energy_meV_per_magnetic_atom": 42}]}, "ground_state": {"method": "r²SCAN+rVV10", "program": "dft", "energy_above_hull_meV_per_atom": 80}, "notes_on_the_results": {"notes": ["By their coarse meshes of k-points, the list's energies can be several meV off.", "This is the lowest state found from eight collinear starts. The list's distances and energies, per Cr, are from rougher runs with fewer k-points, on the structure relaxed from parallel spins. With the two compared states relaxed and with the full k-points, the best other state lies 4.0 meV per Cr higher. The list leaves out further states, from +44 up.", "It is a half-metal, with its gap in the minority spin."]}}